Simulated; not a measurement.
{"formula": "VFeCo2", "space_group": "P4/mmm", "property": "plasma frequency and Fermi velocity", "method": {"name": "r²SCAN", "program": "The DFT code and BoltzTraP2 26.3.1", "known_error": "In our tests on 28 metals, its plasma frequencies missed the measured ones by 13% in the median and were mostly too high, most of all in the magnets Fe and FeSn, at 1.7 and 2.6 times the measured."}, "notes": ["BoltzTraP2 interpolated the bands from 385 irreducible k-points. The sums over the Fermi surface are at 300 K, without spin–orbit coupling. The plasma frequency is Drude's, unscreened. All electrons are taken to have one mean free path λ, which isn't calculated. Correlations that make electrons heavier are left out.", "These are the figures of the magnetic order that is given, and can change much with that order.", "The remaining notes are on the crystal's structure and ground state.", "r²SCAN puts the magnetic metals Cr, Fe and Co too low in energy beside many of their compounds, so one that has been made can seem unstable, most of all where that element is among its competing phases.", "r²SCAN can give a metal moments that are too large, or that the real one lacks, and can choose the wrong order."], "values": {"plasma_frequency_eV": 4.78, "rms_fermi_velocity_1e5_m_per_s": 3.61, "resistivity_times_mean_free_path_1e-16_ohm_m2": 8.99, "lowest_plasma_frequency_eV": 4.21, "highest_plasma_frequency_eV": 5.05, "resistivity_times_mean_free_path_along_best_axis_1e-16_ohm_m2": 7.87, "resistivity_times_mean_free_path_along_worst_axis_1e-16_ohm_m2": 12.5, "spin_polarisation_of_current_percent": -61}, "structure": {"cell": {"a": 3.581, "c": 3.512}, "sites": [["V", "1a", 0, 0, 0], ["Fe", "1c", 0.5, 0.5, 0], ["Co", "2e", 0, 0.5, 0.5]], "relaxed_in": "r²SCAN", "starting_structure": "a calculated one from the Alexandria database"}, "ground_state": {"method": "r²SCAN", "program": "dft", "energy_above_hull_meV_per_atom": 147, "magnetic_order": "ferrimagnetic"}, "notes_on_the_results": {"notes": ["The plasma frequency is 5.05 eV in the ab plane and 4.21 along c, with a root mean square of 4.78.", "The resistivity times λ is 7.87 × 10⁻¹⁶ Ω m² in the ab plane and 12.5 along c, with a harmonic mean of 8.99.", "The mean plasma frequency is 2.12 eV for the majority spin and 4.29 eV for the minority spin, which add in squares. In these sums the two spins have 0.03 and 0.73 states per eV and atom, with root-mean-square velocities of 8.65 and 3.29 × 10⁵ m/s. With one relaxation time, the current's spin polarisation is 61%, in favour of the minority spin."]}, "run_times": {"this_property": ["r²SCAN single point with band energies (4 atoms, 4,394 k-points, bands at 150 k-points, spin-polarised): 24 s on 4 vCPUs (AMD EPYC).", "r²SCAN single point with band energies, 2 runs (4 atoms, 4,394 k-points, spin-polarised): 13 s (bands at 320 k-points) and 15 s (bands at 385 k-points) on 16 vCPUs (AMD EPYC).", "BoltzTraP2, band interpolation and Boltzmann transport, 2 runs (4 atoms, 10 bands): 14 s (150 irreducible k-points) and 15 s (385 irreducible k-points) on 4 vCPUs (AMD EPYC).", "Together these used 11 vCPU-minutes."]}}